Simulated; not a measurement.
{"formula": "LaIr2Ge", "space_group": "I4_1/amd", "property": "optical response and colour of a metal", "method": {"name": "r²SCAN", "program": "dft", "known_error": "In our tests on 21 metals, its reflectance near 633 nm missed the measured one by 4 percentage points in the median, but by 19 to 28 in copper, TiN and AuAl₂, and in an earlier test by 38 in VN."}, "notes": ["The spectrum is that of independent particles, without local fields or spin–orbit coupling. The free electrons' damping isn't calculated, but taken as 0.1 eV. The transitions between bands are smeared by 0.1 eV, and their lifetimes, which would smooth peaks and dips, are left out.", "A reflectance is a flat surface's at normal incidence, and the colour is that of its mirror reflection in daylight. They and ε are means over polarisations. The film is free-standing and has that mean ε, and the sunlight is AM1.5G. The sphere is far smaller than the wavelength, and a value for a range is a mean over photon energy.", "r²SCAN misplaces the f levels of La, so the transitions from or to them are unreliable.", "The lowest plasmon is taken as the first energy at which ε₁ rises through zero with an ε₂ under 2, or under 5 if that zero is sharp. The strongest peak of energy loss can lie far higher. Over 8 eV ε₁ often grazes zero, so the plasmon can be many eV wide, and another zero could have counted. Its energy hasn't been tested against measurement."], "values": {"unscreened_plasma_energy_of_free_electrons_eV": 1.98, "least_unscreened_plasma_energy_over_polarisations_eV": 1.72, "polarisation_of_plasmon_and_onset": "across c", "lowest_plasmon_eV": 14.77, "interband_onset_eV": null, "reflectance_percent": {"450 nm": 50, "550 nm": 52, "633 nm": 51, "650 nm": 51}, "permittivity_at_633_nm": {"ε1": 7.1, "ε2": 22}, "interband_ε2": {"0.5 eV": 24, "0.75 eV": 29, "1 eV": 34, "1.25 eV": 31, "1.5 eV": 25, "2 eV": 22, "3 eV": 15, "5 eV": 9.5}, "colour_CIELAB": {"L*": 77, "a*": -1, "b*": 1, "C*": 1}, "sunlight_absorbed_by_an_opaque_piece_percent": 47, "daylight_through_a_10_nm_film_percent": 21, "width_of_hyperbolic_range_eV": 0.0, "absorption_of_a_small_sphere_in_water_um2_per_um3": {"400 to 700 nm": 13, "700 to 1350 nm": 4.1}, "mean_interband_ε2_from_800_to_2500_nm": 29}, "structure": {"origin_choice": 2, "cell": {"a": 4.193, "c": 36.044}, "sites": [["La", "8e", 0, 0.25, 0.0498], ["Ir", "4a", 0, 0.75, 0.125], ["Ir", "4b", 0, 0.25, 0.375], ["Ir", "8e", 0, 0.25, 0.2305], ["Ge", "8e", 0, 0.25, 0.1618]], "relaxed_in": "r²SCAN", "starting_structure": "a calculated one, made by putting other elements into a structure from the Materials Project or the Crystallography Open Database and relaxing it with the learned potential PET-OMat"}, "ground_state": {"method": "r²SCAN", "program": "dft", "energy_above_hull_meV_per_atom": 0, "magnetic_order": "none"}, "notes_on_the_results": {"notes": ["The free electrons' plasma energy is 1.98 eV (2.1 across c and 1.7 along c). The plasmon is given for light polarised across c, where the crystal conducts best. That polarisation's ε₁ first rises through zero at 0.24 eV, but with an ε₂ of 69 that is too damped to count as a plasmon. The lowest zero that is sharp, or has little loss, is the plasmon at 14.77 eV.", "Up to 8 eV, the mean ε₂ of the transitions between bands has a local peak of 34 at 1.0 eV. For light polarised across c, the ε₂ of the transitions between bands is already over 1 at 0.3 eV, the lowest energy that is looked at, so no onset is given. A clear window, in which it stays under 1 just above the plasmon, is looked for only where the plasmon lies under 5 eV.", "At 633 nm, depending on the polarisation, it reflects 52% across c and 49% along c, a contrast of 3 points.", "The absorption of a small sphere of it in water has no strong, clear peak between 0.5 and 5 eV, but rises to 43 μm² per μm³ by 5 eV. The sphere's plasmon needs ε₁ near −3.5 and a small ε₂.", "From 5.30 eV to 5.98 eV, ε₁ is negative for one polarisation and positive for another, and that is the widest of several such stretches. But to count as hyperbolic it has to be larger in size than ε₂ in both, and no such range is 0.05 eV wide. Within that stretch it comes nearest at 5.49 eV, where ε is 0.63 + 9.1i across c and −0.66 + 9.4i along c."]}, "run_times": {"this_property": ["r²SCAN single point with independent-particle optics (16 atoms, 256 k-points, 128-point k-mesh for the optics, 299 bands, k·p interpolation between the k-points): 5.8 min on 4 vCPUs (AMD EPYC)."]}}